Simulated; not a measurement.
{"formula": "Sr2BiV3O11", "space_group": "P-1", "property": "point defect", "of": {"defect": "V on Bi's site"}, "method": {"name": "HSE06 supercell at one k-point, with the atoms held where r²SCAN left them after a search in PBEsol, and corrected for its size", "program": "VASP 6.6.1, with our DFT code for the band gap and the permittivities, and pydefect 0.10.1 for the correction"}, "notes": ["Charges from +2 to −2 were calculated, in a supercell of 68 atoms whose images lie 9.7 Å apart. There, at one mean-value k-point, away from Γ, VASP relaxed 25 defect structures with PBEsol, and then, with r²SCAN, the best at each charge that the defect held. A relaxation stops, often at its first step in the second functional, once it is predicted to gain under 4 meV more in the first or 8 meV in the second, and that gain is counted. One that runs out of steps may have up to 50 meV left. The size correction (after Kumagai and Oba) uses a static permittivity of 12.8 to 20.0 by axis.", "Only the nearest neighbours are listed, so longer bonds may be left out."], "caution": "Some of these results are doubtful; see the notes after them.", "structure": {"cell": {"a": 6.984, "b": 7.009, "c": 10.225, "alpha": 98.87, "beta": 95.76, "gamma": 92.54}, "sites": [["Sr", "2i", 0.147, 0.2543, 0.4761], ["Sr", "2i", 0.1583, 0.6079, 0.8646], ["Bi", "2i", 0.3468, 0.076, 0.1406], ["V", "2i", 0.1392, 0.1114, 0.8351], ["V", "2i", 0.3423, 0.7634, 0.5391], ["V", "2i", 0.3683, 0.5769, 0.237], ["O", "2i", 0.0451, 0.0578, 0.2327], ["O", "2i", 0.084, 0.2584, 0.9726], ["O", "2i", 0.1634, 0.4655, 0.2633], ["O", "2i", 0.1861, 0.9139, 0.489], ["O", "2i", 0.2002, 0.2576, 0.7301], ["O", "2i", 0.1998, 0.6041, 0.5986], ["O", "2i", 0.3276, 0.7493, 0.1375], ["O", "2i", 0.3285, 0.9719, 0.8927], ["O", "2i", 0.4686, 0.1264, 0.3506], ["O", "2i", 0.4734, 0.6596, 0.4055], ["O", "2i", 0.4926, 0.4026, 0.1561]], "relaxed_in": "r²SCAN", "starting_structure": "a calculated one from the Materials Project"}, "values": {"host_band_gap_eV": 4.05, "stable_charges": [2, 1, 0, -1, -2], "transition_levels": [{"charges": "+2/+1", "above_valence_band_eV": 1.06, "below_conduction_band_eV": 2.98}, {"charges": "+1/0", "above_valence_band_eV": 1.82, "below_conduction_band_eV": 2.23}, {"charges": "0/-1", "above_valence_band_eV": 3.48, "below_conduction_band_eV": 0.56}, {"charges": "-1/-2", "above_valence_band_eV": 3.77, "below_conduction_band_eV": 0.28}]}, "ground_state": {"method": "r²SCAN", "program": "our DFT code", "energy_above_hull_meV_per_atom": 0, "magnetic_order": "none"}, "notes_on_the_results": {"notes": ["VASP then ran HSE06 on five of the defect's structures and on the perfect cell, with the atoms held. Those are the states that were stable in r²SCAN or might become so, with any other spin that lay lowest in PBEsol but that neither of the two could hold, and the hybrid hasn't tested any other charge. The valence-band top is the perfect cell's highest level, moved by r²SCAN's step from its k-point to the true top, and the gap of 4.0 eV is HSE06's by our DFT code. These values leave out spin–orbit coupling, which narrows the ground state's gap by 0.09 eV.", "As the Fermi level rises through the gap, the defect's charge goes from +2 to +1, then 0, then −1, then −2. (+2/+1) lies 1.06 eV above the valence-band top and 2.98 eV below the conduction-band bottom. (+1/0) lies 1.82 eV above the valence-band top and 2.23 eV below the conduction-band bottom. (0/−1) lies 3.48 eV above the valence-band top and 0.56 eV below the conduction-band bottom. (−1/−2) lies 3.77 eV above the valence-band top and 0.28 eV below the conduction-band bottom.", "Counting from the valence-band top, the study from r²SCAN's energies, in the same gap, has (+2/+1) at 1.51 eV; (+1/0) at 2.10 eV; (0/−1) at 3.14 eV.", "At a charge of +2, it has 6 O at 1.78 to 2.09 Å, where Bi had 6 O at 2.20 to 2.52 Å, and lies 0.4 Å off the site, and 2 O atoms have moved 0.8 Å towards the defect's site. At a charge of +1, with one unpaired electron and 86% of the atoms' spin on one V, it has 6 O at 1.86 to 2.07 Å, where Bi had 6 O at 2.20 to 2.52 Å, and lies 0.4 Å off the site, and 2 O atoms have moved 0.7 to 0.8 Å towards the defect's site. At a charge of 0, with two unpaired electrons and 88% of the atoms' spin on one V, it has 6 O at 1.94 to 2.12 Å, where Bi had 6 O at 2.20 to 2.52 Å, and lies 0.4 Å off the site. At a charge of −1, with three unpaired electrons and 74% of the atoms' spin on one V, it has 6 O at 1.98 to 2.15 Å, where Bi had 6 O at 2.20 to 2.52 Å, and lies 0.4 Å off the site. At a charge of −2, with four unpaired electrons and 49% of the atoms' spin on one V, it has 6 O at 1.93 to 2.11 Å, where Bi had 6 O at 2.20 to 2.52 Å, and lies 0.4 Å off the site.", "At a charge of −2, HSE06 leaves a force of 2.1 eV/Å, net of any in the perfect cell, on an atom, so that state might gain up to some tenths of an eV by relaxing.", "Where V has a partly filled d or f shell, its levels are less sure, since its structures and spins come from semilocal functionals, and a hybrid too can misplace such a shell. That near the conduction-band bottom, and at so high a charge, (−1/−2) may not lie in the gap at all, given the error of the correction for the cell's size.", "In the study in r²SCAN, the last electron at a charge of −2 is bound hardly more deeply, if at all, than one that traps itself in the perfect crystal, which gains 0.73 eV with its self-interaction avoided. So it may belong or pass to the host, and that charge may not be stable. In such a compound of Bi and V, HSE06's gap may be too wide as well as too narrow, and the levels' depths err with it.", "The remaining notes are on the crystal's structure and ground state.", "Without spin–orbit coupling, a wide gap in r²SCAN of an oxide of Bi is typically within about 10% of the measured edge of absorption."], "on_the_method": {"known_error": "This sort of defect wasn't checked systematically, but donors' levels deeper than 0.1 eV were 0.3 eV from measured ones on average, and anion vacancies' 0.5 eV."}}, "run_times": {"this_property": ["Our DFT code, r²SCAN single point (34 atoms, 24 k-points): 10 s on 16 vCPUs (AMD EPYC).", "Our DFT code, HSE06 single point with band energies (34 atoms, 12 k-points, bands at 2 k-points): 3.6 min on 16 vCPUs (AMD EPYC).", "Our DFT code, r²SCAN single point with band energies (34 atoms, 40 k-points, bands at 4 k-points): 15 s on 16 vCPUs (AMD EPYC).", "Our DFT code, r²SCAN DFPT Γ-point phonons, permittivity and Born charges with their ground state (34 atoms, 24 k-points, further k-points of its own for the field's response): 2.3 min on 16 vCPUs (Intel Xeon).", "pydefect, finite-size charge corrections, 27 runs: 2 to 5 s each on 4 vCPUs, summing to 69 s.", "Its runs, timed or not, include those on the perfect crystal, and the semilocal search for the defect's structures."]}}